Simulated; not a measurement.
{"formula": "BaAl2Te4", "space_group": "P4/nbm", "property": "point defect", "of": {"defect": "interstitial H"}, "method": {"name": "r²SCAN+rVV10 supercell at one k-point, searched from several starting structures in PBEsol, corrected for its size, and set against HSE06's band edges", "program": "VASP 6.6.1, with our DFT code for the band edges and the permittivity, and pydefect 0.10.1 for the correction", "known_error": "This sort of defect wasn't checked systematically, but donors' levels deeper than 0.1 eV were 0.4 eV from measured ones on average, and anion vacancies' 0.6 eV; formation energies were 0.5 eV off for Schottky and Frenkel pairs, nearly all in halides, and a like calculation of neutral oxygen vacancies was 0.8 eV off."}, "notes": ["Charges from +1 to −1 were calculated, in a supercell of 56 atoms whose images lie 13.4 Å apart. There, at one mean-value k-point, away from Γ, VASP relaxed nine defect structures with PBEsol, and then, with r²SCAN+rVV10, the best at each charge that the defect held. A relaxation stops, often at its first step in the second functional, once it is predicted to gain under 4 meV more in the first or 8 meV in the second, and that gain is counted. One that runs out of steps may have up to 50 meV left. The size correction (after Kumagai and Oba) uses a static permittivity of 8.7 to 10.6 by axis.", "H₂ is taken as no richer than at 1000 K and 1 bar, and all else is at 0 K.", "The remaining notes are on the crystal's structure and ground state.", "The gap in r²SCAN+rVV10 is typically 20 to 30% too narrow, by our tests.", "With spin–orbit coupling a gap in r²SCAN+rVV10 is usually too narrow, so it needn't be nearer the real one than the gap without."], "caution": "Some of these results are doubtful; see the notes after them.", "values": {"host_band_gap_eV": 2.25, "stable_charges": [1, 0, -1], "transition_levels": [{"charges": "+1/0", "above_valence_band_eV": 1.49, "below_conduction_band_eV": 0.76, "kind": "electron localised at the defect"}, {"charges": "0/-1", "above_valence_band_eV": 1.51, "below_conduction_band_eV": 0.74}], "formation_energy_with_fermi_level_at_valence_band_top_eV": {"+1": 0.84, "0": 2.34, "-1": 3.85}, "formation_energy_with_fermi_level_in_mid_gap_eV": 1.97, "growth_for_these_energies": {"favours_the_defect": "most", "chemical_potentials_from_elements_at_0_K_eV": {"H": -0.71}, "in_equilibrium_with": ["H₂ gas at 1000 K and 1 bar"]}, "unpaired_electrons": {"+1": 0, "0": 1, "-1": 0}, "capture_of_a_carrier": {"charge_before": 0, "captures": "hole", "zero_phonon_line_eV": 1.49, "relaxation_energy_eV": 1.0, "mean_phonon_energy_meV": 110, "huang_rhys_factor": null, "classical_barrier_to_nonradiative_capture_eV": 0.06, "emission_peak_if_radiative_eV": null, "emission_width_at_300_K_eV": null}}, "structure": {"origin_choice": 2, "cell": {"a": 8.551, "c": 6.709}, "sites": [["Ba", "2a", 0.25, 0.25, 0], ["Al", "2c", 0.75, 0.25, 0], ["Al", "2d", 0.75, 0.25, 0.5], ["Te", "8m", 0.0821, 0.9179, 0.2513]], "relaxed_in": "r²SCAN+rVV10", "starting_structure": "a measured one from the Crystallography Open Database"}, "ground_state": {"method": "r²SCAN+rVV10", "program": "our DFT code", "energy_above_hull_meV_per_atom": 0, "magnetic_order": "none"}, "notes_on_the_results": {"notes": ["Aligned by the mean electrostatic potential, HSE06's valence-band top lies 0.23 eV below r²SCAN+rVV10's, and its conduction-band bottom 0.10 eV above r²SCAN+rVV10's, whose gap is 1.93 eV with the supercell's settings. These values leave out spin–orbit coupling, which narrows the ground state's gap by 0.24 eV. Unless it is said below, a deep level stays put while those edges move, so its depth changes by that edge's shift.", "At the level (+1/0) the electron is localised in an antibonding orbital around one Te (one with 2 Al, 2 Ba and 1 H neighbours). Its energy is taken from the orbital that it fills, in the distorted cell with that orbital empty, since r²SCAN would spread it out, and moves with the conduction-band bottom from r²SCAN to HSE06.", "At a charge of +1, it has 1 Te at 1.69 Å. At a charge of −1, it has 1 Al at 1.57 Å. At a charge of 0 the defect has the localised electron. 39% of its orbital is on one Te, with 28% on one H and 6% on one Ba nearby. The Te's bond to H, of 1.69 Å, lengthens by 0.34 Å, its 2 bonds to Al, of 2.75 Å, shorten by 0.07 Å, and its 2 bonds to Ba, of 3.62 to 4.23 Å, change by between −0.60 and +0.06 Å. The Te moves 0.34 Å relative to those neighbours.", "At a charge of 0 the defect can capture a hole from the valence-band top, which frees 1.49 eV. The atoms then move, by 7.0 amu^½ Å in mass-weighted distance, and give 1.00 eV to phonons, so the emission peaks at 0.49 eV. Of that relaxation, 0.08 eV is the correction for the cell's size, mostly for the ions' polarisation beyond it. The motion and its forces are only those within the cell. By the forces that set off that motion, the phonons' mean energy is 110 meV, and so the Huang–Rhys factor is 9.1. That makes the band 0.78 eV wide at half its height in the cold, and 0.79 eV at 300 K. The two states' parabolas cross 0.06 eV up, which is the classical barrier to capture without light. Any error in HSE06's gap passes into these energies. Stiff modes rule the phonons' mean energy, and far softer ones the atoms' motion, so that Huang–Rhys factor can't be trusted. By these energies so much of what the capture frees goes to phonons that it would hardly give light, so its peak and width are only for information. In our tests in GaN, this method's emission peaks were 0.15 to 0.9 eV too low.", "The charge 0 is stable by only 0.01 eV, which is within this method's error, so it may not be stable at all. Only its likeliest places were calculated, so a lower one may have been missed. Only the nearest neighbours are listed, so longer bonds may be left out."]}, "run_times": {"this_property": ["Our DFT code, r²SCAN single point, 2 runs (14 atoms): 11 s (24 k-points) and 13 s (72 k-points) on 4 vCPUs (AMD EPYC).", "Our DFT code, r²SCAN single point with band energies (14 atoms, 24 k-points, bands at 34 k-points): 9 s on 16 vCPUs (AMD EPYC).", "Our DFT code, r²SCAN single point with band energies, 2 runs (14 atoms): 11 s (54 k-points, bands at 4 k-points) and 12 s (24 k-points, bands at 11 k-points) on 4 vCPUs (AMD EPYC).", "Our DFT code, HSE06 single point with band energies (14 atoms, 36 k-points, bands at 1 k-point): 1.8 min on 16 vCPUs (Intel Xeon).", "Our DFT code, r²SCAN DFPT Γ-point phonons, permittivity and Born charges with their ground state (14 atoms, 36 k-points, further k-points of its own for the field's response): 14 min on 4 vCPUs (AMD EPYC 7R32).", "pydefect, finite-size charge corrections, 15 runs: 2 to 4 s each on 4 vCPUs (Intel Xeon), summing to 35 s.", "Its runs, timed or not, include those on the perfect crystal, and any on an element, but not those behind its hull of competing phases."]}}